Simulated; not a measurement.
{"formula": "TlCuZrSeS2", "space_group": "Cmcm", "property": "band gap", "method": {"name": "HSE06, without phonons or spin–orbit coupling, but for the values that name the coupling", "program": "dft", "known_error": "In our tests on nine compounds of Cu with an early transition metal, HSE06 was usually too wide, by 0.3 eV on average, and in two such oxides of Ag it was within 0.25."}, "notes": ["The change that spin–orbit coupling makes to the gap is from HSE06 made self-consistent with it.", "Coordinates of k are in the reciprocal axes of the conventional cell."], "structure": {"cell": {"a": 3.766, "b": 14.552, "c": 10.05}, "sites": [["Tl", "4c", 0, 0.2427, 0.25], ["Cu", "4c", 0, 0.5355, 0.25], ["Zr", "4a", 0, 0, 0], ["Se", "4c", 0, 0.9279, 0.25], ["S", "8f", 0, 0.3836, 0.5566]], "relaxed_in": "r²SCAN", "starting_structure": "a calculated one from the Open Quantum Materials Database"}, "values": {"band_gap_eV": 1.22, "gap_type": "indirect", "valence_top_at": "zone-boundary point k = (0, 1, 0)", "conduction_bottom_at": "Γ", "least_direct_gap_eV": 1.26, "least_direct_gap_at": "Γ", "band_gap_with_spin_orbit_eV": 1.19, "least_direct_gap_with_spin_orbit_eV": 1.24}, "ground_state": {"method": "r²SCAN", "program": "dft", "energy_above_hull_meV_per_atom": 15, "band_gap_eV": 0.66, "band_gap_with_spin_orbit_eV": 0.64, "magnetic_order": "none"}, "run_times": {"this_property": ["HSE06 single point with band energies (12 atoms, 81 k-points, bands at 6 k-points): 31 s on 16 vCPUs (Intel Xeon).", "HSE06 single point (12 atoms, 20 k-points): 15 s on 16 vCPUs (Intel Xeon).", "HSE06+SOC single point (12 atoms, 20 k-points): 2.0 min on 16 vCPUs (Intel Xeon).", "Together these used 45 vCPU-minutes."]}}